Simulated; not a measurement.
{"material": "amorphous Hf₄₇Al₃₃Si₂₀ oxide", "family": "amorphous high-κ oxides", "design": {"base": "Hf", "second": "Si", "second_percent": 20, "third": "Al", "third_percent": 33, "fourth": null, "fourth_percent": 0, "nitrogen": 0}, "nominal_atomic_percent": {"Al": 11.64, "Hf": 16.58, "O": 64.73, "Si": 7.05}, "method": "One cell of this glass, which learned potentials quenched from the melt and DFT then relaxed. One cell's values scatter about the glass's. Springs kept the hot anions from pairing. So fast a quench leaves more disorder than a real glass has, and the composition may really crystallise or unmix. VASP then calculated the cells in r²SCAN+rVV10 at one k-point, without spin. A cell counts as relaxed if no force is over 0.15 eV/Å. A learned potential proposes how the ions follow a strain or a field, and directions in which it slides are pinned. That can leave one cell's modulus a fifth too high. The moduli are Voigt's averages, an upper bound. Neighbours are counted within 1.32 times the cation's usual distance to its three nearest anions, and their means are over the cations. The mean bond length averages each kind of bond's median. The formation energy is from the elements' crystals and molecules, whose runs had their own cutoff and k-meshes, with no correction. The electrons' responses are plain r²SCAN's. The spectrum is of independent electrons on a finer mesh, with the empty bands raised by HSE06's shift. Tauc's line is fitted where α is 30,000 to 200,000 per cm, and no gap is given where it ends well below the cells' lowest transitions. The index is at 633 nm, from ε∞ in a finite field, with that spectrum's dispersion.", "check_against_measurements": {"summary": "Against measurements on dense films and bulk glasses of oxides and oxynitrides, this method's mean error, and its root-mean-square error in a change, were: density 1% low and 5% (45 cases); Young's modulus 18% low and 21% (29 cases); index 1% high and 3% (34 cases); dielectric constant κ 3% low and 37% (76 cases); Tauc gap 13% low and 23% (31 cases, and 1 with no value). Over amorphous materials of all sorts, they were 1% high and 2% for 50 bond lengths, and 1% high and 13% for 53 coordination numbers. No formation energy or thermal conductivity was compared.", "properties": {"density": {"bar": "met", "least_change_taken_as_resolved": "12%"}, "Young's modulus": {"bar": "missed, with an error in a change of 21% (23% among films), against a bar of 11% and 64% for predicting no change", "least_change_taken_as_resolved": "26%"}, "refractive index": {"bar": "missed, with an error in a change of 4.1% among films, against a bar of 3.5% and 19% for predicting no change", "least_change_taken_as_resolved": "7%"}, "dielectric constant κ": {"bar": "missed, with an error in a change of 37% (45% among films), against a bar of 15% and 90% for predicting no change", "least_change_taken_as_resolved": "57%"}, "Tauc gap": {"bar": "missed, with an error in a change of 23%, against a bar of 9% and 39% for predicting no change", "least_change_taken_as_resolved": "26%"}, "mean bond length": {"bar": "missed, with an error in a change of 2.7% among films, against a bar of 2% and 22% for predicting no change", "least_change_taken_as_resolved": "4%"}, "mean coordination number": {"bar": "missed, with an error in a change of 13% (15% among films), against a bar of 10% and 69% for predicting no change", "least_change_taken_as_resolved": "17%"}}}, "atoms_in_the_cell": {"Al": 12, "Hf": 16, "O": 66, "Si": 8}, "density_g_per_cm3": 5.832, "youngs_modulus_gpa": 108.45, "mean_coordination": 5.111, "mean_bond_length_angstrom": 1.93, "formation_energy_ev_per_atom": -3.349, "bulk_modulus_gpa": 103.162, "shear_modulus_gpa": 40.931, "failures": [], "structure_from_the_learned_potential": {"cubic_cell_side_angstrom": 10.856, "positions_angstrom": {"Al": [[2.043, 1.644, 0.525], [2.702, 1.043, 3.018], [8.411, 3.478, 1.75], [0.532, 9.525, 7.118], [2.916, 3.868, 3.464], [10.517, 5.822, 9.61], [9.106, 3.443, 9.461], [4.756, 9.138, 8.155], [4.963, 2.562, 7.668], [6.61, 1.961, 10.547], [5.472, 1.531, 4.712], [5.91, 7.809, 2.424]], "Hf": [[6.759, 10.673, 6.626], [9.963, 5.962, 3.657], [4.118, 5.593, 6.622], [2.476, 7.468, 9.099], [0.112, 8.062, 1.039], [0.71, 6.463, 6.261], [10.012, 1.493, 7.54], [6.004, 4.82, 4.188], [3.217, 9.292, 0.772], [8.336, 1.337, 4.256], [1.9, 3.892, 8.669], [0.861, 4.115, 1.088], [3.057, 6.867, 3.214], [6.77, 9.488, 10.466], [8.798, 5.07, 6.452], [9.486, 0.702, 0.548]], "O": [[10.575, 1.636, 5.184], [6.732, 0.221, 4.559], [2.149, 5.131, 6.823], [7.261, 0.432, 0.268], [3.615, 6.728, 10.596], [6.874, 8.256, 1.082], [9.892, 4.313, 2.26], [1.362, 8.017, 7.363], [10.266, 7.643, 9.816], [3.385, 10.21, 7.89], [1.071, 6.536, 4.273], [6.34, 8.409, 3.993], [8.501, 0.785, 6.436], [0.459, 9.771, 5.456], [8.032, 5.138, 4.488], [3.183, 2.115, 7.989], [8.117, 2.993, 0.037], [4.665, 9.235, 10.131], [9.748, 9.296, 7.713], [0.724, 2.858, 7.168], [1.996, 3.015, 4.714], [6.856, 4.216, 2.142], [1.843, 8.097, 2.019], [6.749, 2.764, 4.485], [5.441, 1.259, 6.518], [4.667, 4.551, 0.557], [7.302, 5.678, 7.561], [8.668, 5.313, 9.759], [5.5, 2.178, 0.989], [8.655, 1.814, 2.32], [3.652, 5.186, 4.599], [8.961, 3.3, 7.641], [9.733, 7.407, 2.442], [0.234, 1.967, 0.799], [6.327, 10.049, 8.464], [4.133, 7.433, 7.907], [6.058, 6.021, 9.838], [10.546, 4.314, 5.269], [2.951, 0.279, 1.427], [8.796, 9.82, 10.05], [0.278, 5.953, 0.525], [3.928, 4.765, 8.783], [6.05, 2.364, 8.986], [9.664, 6.748, 5.521], [10.24, 5.798, 7.719], [10.474, 10.001, 1.091], [2.244, 3.311, 10.564], [2.246, 0.667, 9.94], [3.731, 7.826, 4.883], [9.452, 10.622, 3.842], [10.796, 3.969, 9.738], [5.737, 6.428, 5.613], [1.219, 0.309, 3.401], [4.005, 1.084, 4.071], [0.981, 0.3, 7.724], [4.26, 8.392, 2.178], [5.093, 3.898, 6.483], [5.254, 6.211, 2.876], [5.557, 9.017, 6.393], [1.457, 5.827, 9.151], [9.556, 1.517, 9.417], [1.724, 8.749, 10.369], [2.312, 2.597, 2.182], [7.793, 7.788, 9.059], [4.65, 3.568, 3.061], [2.177, 5.098, 2.365]], "Si": [[7.448, 6.159, 9.076], [0.072, 0.011, 4.397], [5.393, 3.615, 1.619], [5.338, 7.972, 5.148], [4.555, 5.507, 10.148], [9.241, 8.637, 9.079], [0.654, 3.032, 5.514], [2.526, 0.614, 8.384]]}}, "structure_relaxed_by_dft": {"cubic_cell_side_angstrom": 10.829, "positions_angstrom": {"Al": [[2.046, 1.64, 0.511], [2.703, 1.038, 3.005], [8.389, 3.472, 1.742], [0.531, 9.512, 7.089], [2.904, 3.865, 3.463], [10.499, 5.811, 9.583], [9.082, 3.435, 9.437], [4.764, 9.121, 8.13], [4.955, 2.552, 7.632], [6.589, 1.956, 10.517], [5.46, 1.507, 4.71], [5.908, 7.777, 2.42]], "Hf": [[6.76, 10.627, 6.597], [9.918, 5.953, 3.647], [4.116, 5.585, 6.619], [2.466, 7.475, 9.062], [0.114, 8.038, 1.025], [0.704, 6.441, 6.241], [9.979, 1.493, 7.521], [5.977, 4.791, 4.193], [3.215, 9.251, 0.779], [8.312, 1.322, 4.238], [1.887, 3.893, 8.64], [0.865, 4.097, 1.089], [3.05, 6.852, 3.211], [6.754, 9.467, 10.438], [8.758, 5.068, 6.441], [9.469, 0.698, 0.556]], "O": [[10.535, 1.635, 5.157], [6.711, 0.196, 4.544], [2.148, 5.119, 6.804], [7.241, 0.435, 0.274], [3.586, 6.728, 10.58], [6.863, 8.23, 1.076], [9.868, 4.306, 2.249], [1.355, 8.005, 7.339], [10.248, 7.629, 9.779], [3.382, 10.18, 7.858], [1.057, 6.525, 4.257], [6.339, 8.38, 3.99], [8.486, 0.781, 6.408], [0.453, 9.743, 5.428], [8.011, 5.126, 4.476], [3.179, 2.119, 7.949], [8.083, 2.997, 0.031], [4.648, 9.204, 10.092], [9.718, 9.297, 7.691], [0.719, 2.854, 7.15], [1.986, 3.008, 4.7], [6.832, 4.195, 2.143], [1.845, 8.076, 2.008], [6.737, 2.74, 4.471], [5.437, 1.241, 6.51], [4.626, 4.532, 0.571], [7.268, 5.67, 7.569], [8.657, 5.308, 9.756], [5.473, 2.157, 0.985], [8.636, 1.811, 2.301], [3.644, 5.171, 4.594], [8.933, 3.296, 7.619], [9.691, 7.384, 2.412], [0.234, 1.968, 0.791], [6.333, 10.031, 8.447], [4.139, 7.413, 7.893], [6.045, 6.014, 9.865], [10.512, 4.313, 5.267], [2.959, 0.276, 1.416], [8.787, 9.809, 10.043], [0.288, 5.937, 0.517], [3.926, 4.768, 8.763], [6.032, 2.365, 8.959], [9.631, 6.739, 5.514], [10.207, 5.782, 7.701], [10.473, 9.979, 1.094], [2.245, 3.305, 10.527], [2.242, 0.674, 9.899], [3.72, 7.79, 4.901], [9.415, 10.577, 3.808], [10.775, 3.958, 9.699], [5.737, 6.403, 5.608], [1.214, 0.318, 3.376], [3.987, 1.064, 4.079], [0.981, 0.308, 7.695], [4.261, 8.37, 2.194], [5.094, 3.882, 6.445], [5.241, 6.189, 2.877], [5.557, 8.979, 6.391], [1.456, 5.827, 9.12], [9.531, 1.514, 9.401], [1.719, 8.741, 10.344], [2.31, 2.595, 2.172], [7.769, 7.782, 9.062], [4.632, 3.546, 3.067], [2.175, 5.096, 2.365]], "Si": [[7.425, 6.15, 9.086], [0.061, 0.004, 4.36], [5.369, 3.595, 1.621], [5.333, 7.944, 5.143], [4.533, 5.502, 10.143], [9.218, 8.632, 9.061], [0.644, 3.025, 5.499], [2.526, 0.618, 8.344]]}}, "run_times": ["melt and quench on the learned potential PET-MAD-S 1.6 (with VASP's single points, to correct its pressure), 6 runs (102 atoms): 6,188 to 7,938 s each on 4 vCPUs (AMD EPYC).", "r²SCAN+rVV10 relaxation in VASP, 6 runs (102 atoms): 309 to 886 s each on 16 vCPUs (AMD EPYC).", "r²SCAN response to a field in VASP, 4 runs (102 atoms): 1,476 to 1,637 s each on 16 vCPUs (AMD EPYC).", "r²SCAN+rVV10 force constants in VASP, 4 runs (102 atoms): 481 to 550 s each on 16 vCPUs (AMD EPYC, Intel Xeon).", "r²SCAN+rVV10 elastic constants in VASP, 6 runs (102 atoms): 950 to 1,512 s each on 16 vCPUs (AMD EPYC).", "HSE06 levels in VASP, 4 runs (102 atoms): 191 to 254 s each on 16 vCPUs (AMD EPYC).", "r²SCAN optical spectrum in VASP, 4 runs (102 atoms): 358 to 960 s each on 16 vCPUs (AMD EPYC, Intel Xeon)."]}